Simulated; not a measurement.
{"formula": "Mg2FeMoO6", "space_group": "P1", "property": "Bader charges", "method": {"name": "r²SCAN+U (U = 2.5 eV on Fe and 2.7 eV on Mo), with Bader's analysis of the density", "program": "our DFT code", "known_error": "In our tests on over 100 crystals, our DFT code's and VASP's mean charges of an element differed by 0.01 e in the median, and by about 0.3 e at most, in perchlorates, where our DFT code's match a calculation with all the electrons."}, "notes": ["Sites are numbered by element in the order of the structure's list, and are given only where an element's atoms differ by 0.05 e or more.", "A Bader charge is not an oxidation state: in a salt it's usually smaller, and in an alloy it also counts how the atoms share the space.", "Our own script averages the atoms' charges, and gives any maximum of the density on a bond between two like atoms of a non-metal or metalloid to those atoms.", "The remaining notes are on the crystal's structure and ground state.", "In our tests on oxides, the gap in r²SCAN with a U missed measured ones by 0.5 eV on average, and was about as often too wide as too narrow.", "r²SCAN+U can choose the wrong magnetic order, or give one to a crystal that really has none."], "structure": {"cell": {"a": 5.14, "b": 5.152, "c": 5.476, "alpha": 117.19, "beta": 90.99, "gamma": 119.63}, "sites": [["Mg", "1a", 0, 0, 0], ["Mg", "1a", 0.4955, 0.993, 0.4919], ["Fe", "1a", 0.7792, 0.5619, 0.3486], ["Mo", "1a", 0.294, 0.5882, 0.8791], ["O", "1a", 0.1017, 0.7772, 0.1697], ["O", "1a", 0.1915, 0.7581, 0.6842], ["O", "1a", 0.3918, 0.4867, 0.1756], ["O", "1a", 0.5571, 0.4829, 0.6935], ["O", "1a", 0.6753, 0.0599, 0.1626], ["O", "1a", 0.9267, 0.1368, 0.6966]], "relaxed_in": "r²SCAN+U (U = 2.5 eV on Fe and 2.7 eV on Mo)", "starting_structure": "a calculated one from the Alexandria database"}, "values": {"mean_charges_e": {"Mg": 1.76, "Fe": 1.51, "Mo": 2.89, "O": -1.32}, "charges_of_unlike_sites_e": {"O1": -1.38, "O2": -1.28, "O3": -1.39, "O4": -1.25, "O5": -1.36, "O6": -1.26}, "mean_basin_volumes_Å3": {"Mg": 4.7, "Fe": 9.7, "Mo": 8.5, "O": 13.2}}, "ground_state": {"method": "r²SCAN+U", "program": "our DFT code", "energy_above_hull_meV_per_atom": 77, "magnetic_order": "antiferromagnetic"}, "run_times": {"this_property": ["Our DFT code, r²SCAN+U single point with Bader charges (20 atoms, 196 k-points, spin-polarised): 1.9 min on 16 vCPUs (AMD EPYC)."]}}